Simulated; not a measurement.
{"formula": "K2CrF5", "space_group": "C2/c", "property": "magnetic ground state among collinear orders", "method": {"name": "r²SCAN+U (U = 1 eV on Cr)", "program": "dft", "known_error": "On oxides and halides with a U in our tests, it told rightly whether a magnet has a net moment or is an antiferromagnet in 158 of 184, missed measured ordered moments by 0.3 μB on average, and gave an order to 10 of 11 that really have none. Its competing phases and elements may have used any of our builds. Put on one zero, their energies agreed within 0.13 meV per atom in nine of ten, but about one magnetic run in fifty ended in another state."}, "notes": ["The moments are spins alone, and a site's is that within a sphere whose radius is about 0.4 of its atom's shortest bond.", "In our tests on five chlorides and bromides, the gap in r²SCAN with a U was up to 1.5 eV too narrow. We have tested no fluoride, whose gap may be several eV too narrow."], "caution": "Some of these results are doubtful; see the notes after them.", "values": {"magnetic_order": "antiferromagnetic", "kind_of_order_is_decided_in_this_method": false, "net_moment_μB_per_formula_unit": 0.0, "site_moments_μB": {"Cr": [2.39, -2.39]}, "list_of_orders": [{"order": "spins opposed in all of the Cr–Cr pairs at 3.72 Å, none at 6.10 Å, none at 6.20 Å and all at 7.06 Å", "energy_meV_per_magnetic_atom": -0.3}, {"order": "spins opposed in all of the Cr–Cr pairs at 3.72 Å, all at 6.10 Å, half at 6.20 Å and half at 7.06 Å", "energy_meV_per_magnetic_atom": -0.3}, {"order": "the ground state's order (spins opposed in all of the Cr–Cr pairs at 3.72 Å, none at 6.10 Å, all at 6.20 Å and none at 7.06 Å)", "energy_meV_per_magnetic_atom": -0.2}, {"order": "spins opposed in half of the Cr–Cr pairs at 3.72 Å, none at 6.10 Å, half at 6.20 Å and all at 7.06 Å", "energy_meV_per_magnetic_atom": 0.0}, {"order": "parallel spins", "energy_meV_per_magnetic_atom": 0}]}, "structure": {"cell": {"a": 12.73, "b": 6.1, "c": 7.441, "beta": 122.17}, "sites": [["K", "8f", 0.1624, 0.4895, 0.4757], ["Cr", "4a", 0, 0, 0], ["F", "4e", 0, 0.8901, 0.25], ["F", "8f", 0.0519, 0.2831, 0.1185], ["F", "8f", 0.1686, 0.0906, 0.6279]], "relaxed_in": "r²SCAN+U (U = 1 eV on Cr)", "starting_structure": "a calculated one from the Alexandria database"}, "ground_state": {"method": "r²SCAN+U", "program": "dft", "energy_above_hull_meV_per_atom": 23}, "notes_on_the_results": {"notes": ["By their coarse meshes of k-points, the list's energies can be several meV off.", "The lowest orders that were compared lie within 1 meV per magnetic atom of each other, so in this method the crystal would order only below about 10 K, if at all, unless other pairs of spins couple more strongly.", "The crystal lies 23 meV per atom above another structure of this formula, one built by analogy with a form of Rb₂CrF₅, in space group Pnma.", "The magnetic order is undecided, since the lowest states are too close to rank with confidence. One of them has a net moment of 3.0 μB per formula unit, and the values are for another. Spins are opposed in all of the Cr–Cr pairs at 3.72 Å. The spins form alternating (001) layers, 3.1 Å apart. The pairs that F bridges at over 140° are Cr–F–Cr at 3.72 Å (140°), all opposed.", "This is the lowest state found from nine collinear starts. The list's distances and energies, per Cr, are from rougher runs with fewer k-points, on the structure relaxed from parallel spins. With the full k-points, and relaxed only where that promised a gain, this state lies 0.2 meV per Cr below parallel spins. Relaxing this order promised next to no gain, so its structure is the one to which the parallel start relaxed. The order that is lowest in the list has no final run to set against this one, so the pattern of the opposed spins is in doubt. The gap depends on the order: in r²SCAN+U and on the same k-points, another state, with a net moment of 3.0 μB per formula unit, has a gap that is 0.36 eV narrower. The list leaves out further states, from 0.0 up."]}}